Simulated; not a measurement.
{"formula": "LaInSn2", "space_group": "P4/mmm", "property": "Mössbauer parameters", "of": {"nucleus": "119Sn"}, "method": {"name": "r²SCAN", "program": "dft", "known_error": "In our tests its isomer shifts missed 27 measured ones by 0.12 mm/s on average, and its splittings were typically a quarter off, and too large for tin(II)."}, "notes": ["The parameters are for atoms at rest. Velocities are for the γ ray of 23.87 keV. The splitting has the sign of eQVzz, for the excited level's tabulated quadrupole moment Q of −132 mb (Stone, IAEA, INDC(NDS)-0833, 2021).", "The isomer shift is against CaSnO₃ or SnO₂, from the density at the nucleus by a straight line that is fitted to the measured shifts of 27 sites. How well it ranks similar crystals hasn't been tested.", "Spin–orbit coupling is left out, which can move the gradients at and beside In and Sn. In our tests it moved some heavy elements' by next to nothing, and Bi's in Bi₂Se₃ by over half."], "values": {"sites": {"Sn": {"isomer_shift_mm_per_s": 2.43, "quadrupole_splitting_mm_per_s": -1.51, "Vzz_1e21_V_per_m2": 17.7, "asymmetry": 0.46, "Vzz_axis": "at right angles to c"}}}, "structure": {"cell": {"a": 4.807, "c": 4.751}, "sites": [["La", "1a", 0, 0, 0], ["In", "1c", 0.5, 0.5, 0], ["Sn", "2e", 0, 0.5, 0.5]], "relaxed_in": "r²SCAN", "starting_structure": "a calculated one from the Open Quantum Materials Database"}, "ground_state": {"method": "r²SCAN", "program": "dft", "energy_above_hull_meV_per_atom": 0, "magnetic_order": "none"}, "notes_on_the_results": {"notes": ["By Löwdin's projections, Sn's valence shell holds 1.47 s and 2.50 p electrons, of which the p orbital along the axis of Vzz holds 0.71 electrons, and the two across it 0.90 each on average. These counts move charge from anions to cations, so they compare only between sites with like neighbours, and to about 0.03 electron. In our tests an imbalance of under 0.2 electron followed the gradient poorly. In a few test crystals an s electron was worth about +3.6 mm/s of shift, and a p electron −0.4."]}, "run_times": {"this_property": ["r²SCAN single point with electric field gradients (4 atoms, 9,248 k-points): 17 s on 16 vCPUs (AMD EPYC).", "r²SCAN single point with electric field gradients (4 atoms, 3,456 k-points): 28 s on 4 vCPUs (AMD EPYC).", "r²SCAN single point (4 atoms, 1,936 k-points): 21 s on 4 vCPUs (AMD EPYC).", "Together these used 7.8 vCPU-minutes."]}}